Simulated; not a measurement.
{"formula": "KCl", "space_group": "Pm-3m", "property": "dielectric response", "method": {"name": "r²SCAN perturbation theory for the field, and r²SCAN+rVV10 finite displacements for the vibrations, at 0 K", "program": "dft", "known_error": "In our tests against measurements, in r²SCAN, electronic permittivities of main-group and closed-shell compounds were typically 4% too high (65 crystals), and static ones under 20 were 4% off (85, mostly measured at room temperature)."}, "notes": ["The indices and the reflectance, at normal incidence, hold well below the gap and above the vibrations, and the polarisability is by Clausius and Mossotti's relation.", "The listed frequencies are harmonic, at Γ and transverse, with each degenerate set given once. Stability away from Γ wasn't calculated.", "The remaining notes are on the crystal's structure and ground state.", "A real form can lie above another if it is made at high pressure or temperature. DFT can also misrank two forms, as r²SCAN puts rutile above anatase, and hcp Co above bcc.", "The gap of a halide in r²SCAN+rVV10 is typically 25 to 35% too narrow, by our tests."], "structure": {"cell": {"a": 3.733}, "sites": [["K", "1a", 0, 0, 0], ["Cl", "1b", 0.5, 0.5, 0.5]], "relaxed_in": "r²SCAN+rVV10", "starting_structure": "a calculated one from the Materials Project"}, "values": {"static_permittivity": 6.55, "electronic_permittivity": 2.53, "ionic_permittivity": 4.02, "refractive_index": 1.59, "principal_refractive_indices": [1.591, 1.591, 1.591], "birefringence": 0.0, "reflectance_below_the_gap": 0.052, "electronic_polarisability_Å3_per_formula_unit": 4.19, "static_permittivity_tensor": [[6.55, 0, 0], [0, 6.55, 0], [0, 0, 6.55]], "electronic_permittivity_tensor": [[2.53, 0, 0], [0, 2.53, 0], [0, 0, 2.53]], "born_charges_e": [{"site": "K", "mean": 1.17}, {"site": "Cl", "mean": -1.17}], "infrared_active_frequencies_cm-1": [132], "permittivity_that_each_adds": [4.02], "other_optical_frequencies_cm-1": [], "highest_polar_longitudinal_frequency_cm-1": 212}, "measured": ["Measured on KCl (NaCl type, Fm-3m): electronic permittivity 2.1 (infrared reflectivity oscillator fit).", "Measured on KCl (NaCl structure, Fm-3m): electronic permittivity 2.13 (square of refractive index).", "Measured on KCl (Fm-3m): electronic permittivity 2.1 (table mostly at 300 K).", "Measured on KCl (Fm-3m): highest zone-centre phonon 145.4 cm⁻¹.", "Measured on KCl (sylvite, Fm-3m): refractive index 1.4904 (at 589.33 nm, in air).", "Measured on KCl (sylvite): refractive index 1.49 (at 589 nm, mineral).", "Measured on KCl (cubic, Fm-3m): refractive index 1.4903 (at 589 nm, 293 K).", "Measured on KCl (NaCl type, Fm-3m): static permittivity 4.84.", "Measured on KCl (face-centered cubic, Fm-3m): static permittivity 4.68 (at 1 MHz).", "Measured on KCl (NaCl structure, Fm-3m): static permittivity 4.68.", "Measured on KCl (Fm-3m): zone-centre LO phonon 205 cm⁻¹.", "Measured on KCl (rock salt, Fm-3m): zone-centre LO phonon 210 cm⁻¹.", "Measured on KCl (Fm-3m): zone-centre LO phonon 214 cm⁻¹ (infrared reflectivity oscillator fit)."], "ground_state": {"method": "r²SCAN+rVV10", "program": "dft", "energy_above_hull_meV_per_atom": 30, "magnetic_order": "none"}, "notes_on_the_results": {"notes": ["The ions' part of the static permittivity comes from the vibration at 132 cm⁻¹, whose kinetic energy is 52% Cl and 48% K.", "The structure's symmetry forbids piezoelectricity.", "The remaining notes are on the crystal's structure and ground state.", "The crystal lies 30 meV per atom above another structure of this formula, a measured one (COD 9003112) in space group Fm-3m."]}, "run_times": {"this_property": ["r²SCAN+rVV10 finite-difference Γ-point phonons with their ground state (2 atoms, 256 k-points): 13 s on 4 vCPUs (Intel Xeon).", "r²SCAN DFPT permittivity and Born charges with their ground state (2 atoms, 256 k-points, further k-points of its own for the field's response): 10 s on 4 vCPUs (Intel Xeon).", "Together these used 92 vCPU-seconds."]}}